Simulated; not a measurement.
{"subject": "Segregation of Cl in place of Ni to the (101) twin boundary of NiSi (MnP type)", "series": ["Guests in place of Ni at the (101) twin boundary of NiSi (MnP type), in which the guest changes", "Cl in place of Ni at the grain boundaries of NiSi (MnP type), in which the boundary changes"], "method": "Plane-wave PAW r²SCAN, at a cutoff of 480 eV, with no spin–orbit coupling, zero-point energy or entropy. The periodic cell has 224 sites and one guest for every 1.01 nm² of the boundary, 10.1 Å from its images. Its size is fixed, and its second boundary, whose atoms are held, is 13.3 Å away. The learned potential PET-MAD proposed forms at the boundary from 58 starts. r²SCAN relaxed 7 of those forms, mostly the likeliest to be lowest. The perfect crystal, in a cell of 96 sites, was searched likewise. Throughout, the perfect crystal included, the guest replaces one Ni atom. It may prefer another sort of site, which isn't compared here. The boundary has more symmetry than the whole cell, so some of the forms that were relaxed may be near copies. Only the lowest of any that match is listed. A guest beside a vacancy wasn't tried, and a large one may lie lower there. Relaxations ran to 0.015 eV/Å, looser than the program's default, on 4 k-points with a Gaussian smearing of 0.25 eV. Each energy is a single point on 21 k-points, at a smearing of 0.15 eV, with a search for lower electronic states, extrapolated to no smearing. In those the program solves a few k-points and interpolates to the rest, which isn't its default, and the search's trials take a coarser mesh. The other cells' meshes are about as dense. The other methods are such single points on r²SCAN's lowest structures, scaled to their own volume of NiSi: PBEsol (390 eV, lengths × 0.9978) and RPBE (390 eV, lengths × 1.0162). Neighbours are an element's atoms up to 1.25 times as far as its nearest. A segregation energy is a form's energy less that of the guest's lowest form in the perfect crystal, so a negative one means that the boundary binds it. Whether the guest would dissolve or precipitate isn't tested.", "known_errors": "In our tests on 6 cases in conducting compounds, twice the area moved the lowest segregation energy by 0.03 eV on average (3% of the mean size, and at most 0.05 eV), and the change in the work of separation by 0.02 eV on average (2% of the mean size, and at most 0.03 eV). Harder searches on other potentials found a form over 0.05 eV lower, in the bulk or at the boundary, in 1 of 20 random cases, and on the faces in 1 of 20. The wider cells were of NiAl, RuAl and TiN, the searches were in those, ZrN and TaN, and neither had a silicide or an antisite.", "lab_check": "Too few measurements could be compared to pass or fail our segregation energies in conducting compounds. Against the only one, a loosely measured free energy in NiAl, r²SCAN bound the guest too strongly, by 438% of the measured size.", "clean_boundary": {"method": "r²SCAN", "crystal": "MnP type", "disorientation_deg": 85.01, "energy_J_m2": 0.573, "excess_volume_A": 0.15, "work_of_separation_J_m2": 3.5, "roomiest_hole_radius_A": 2.06, "roomiest_hole_radius_in_the_bulk_A": 1.93, "repeat_in_coincidence_cells": 2, "found_by": "A search of 978 trials on interatomic potentials, ranked by the learned PET-MAD, varied the grains' slide, the boundary's number of atoms and its repeat, at the crystal's composition. r²SCAN relaxed the lowest candidates, and this is the lowest of those that ended soundly, or the simplest that ties with it."}, "in_the_perfect_crystal": [{"form": "in place of Ni", "r²SCAN": {"site_without_the_guest": {"neighbours": "6 Si at a mean 2.34 Å and 4 Ni at a mean 2.67 Å", "Voronoi_volume_A3": 11.5}, "guest_off_that_site_A": 0.72, "guest_to_neighbours_A": {"Ni": [2.16], "Si": [2.28, 2.28, 2.74]}, "guest_Voronoi_volume_A3": 15.2, "largest_move_of_the_host_A": 0.9, "guest_Bader_charge_e": -0.89}}], "at_the_boundary": [{"form": "off its site, 0.2 Å from the plane, with one Ni site (the roomiest) left empty 2.1 Å away", "r²SCAN": {"site_without_the_guest": {"neighbours": "5 Si at a mean 2.34 Å and 5 Ni at a mean 2.67 Å", "Voronoi_volume_A3": 12.2}, "guest_off_that_site_A": 2.1, "guest_to_neighbours_A": {"Ni": [2.21, 2.34, 2.37, 2.42], "Si": [2.98, 3.05, 3.22, 3.25, 3.3, 3.31, 3.4, 3.41, 3.42, 3.48, 3.59]}, "guest_Voronoi_volume_A3": 16.6, "largest_move_of_the_host_A": 1.58, "guest_Bader_charge_e": -0.59, "segregation_energy_eV": -2.9}}, {"form": "off its site, on the plane, with one Ni site left empty 1.7 Å away", "r²SCAN": {"site_without_the_guest": {"neighbours": "6 Si at a mean 2.33 Å and 3 Ni at a mean 2.73 Å", "Voronoi_volume_A3": 11.8}, "guest_off_that_site_A": 1.74, "guest_to_neighbours_A": {"Ni": [2.29, 2.29, 2.48, 2.48], "Si": [3.07, 3.21, 3.21, 3.22, 3.22, 3.23, 3.23, 3.28, 3.48, 3.49, 3.49]}, "guest_Voronoi_volume_A3": 16.7, "largest_move_of_the_host_A": 1.63, "guest_Bader_charge_e": -0.59, "segregation_energy_eV": -2.81}}, {"form": "off its site, 0.6 Å from the plane, with one Ni site (the tightest) left empty 1.5 Å away", "r²SCAN": {"site_without_the_guest": {"neighbours": "6 Si at a mean 2.29 Å and 3 Ni at a mean 2.54 Å", "Voronoi_volume_A3": 10.8}, "guest_off_that_site_A": 1.5, "guest_to_neighbours_A": {"Ni": [2.24, 2.25], "Si": [2.47, 2.79, 2.8]}, "guest_Voronoi_volume_A3": 16.1, "largest_move_of_the_host_A": 1.03, "guest_Bader_charge_e": -0.66, "segregation_energy_eV": -2.46}}, {"form": "off its site, 0.2 Å from the plane, with one Ni site left empty 2.2 Å away", "r²SCAN": {"site_without_the_guest": {"neighbours": "6 Si at a mean 2.32 Å and 4 Ni at a mean 2.75 Å", "Voronoi_volume_A3": 11.7}, "guest_off_that_site_A": 2.19, "guest_to_neighbours_A": {"Ni": [2.23, 2.3, 2.34, 2.35]}, "guest_Voronoi_volume_A3": 15.9, "largest_move_of_the_host_A": 1.61, "guest_Bader_charge_e": -0.58, "segregation_energy_eV": -2.21}}], "lowest_form": {"segregation_energy_eV": {"r²SCAN": -2.9, "PBEsol": -2.53, "RPBE": -2.42}, "agreement": "The methods agree on the sign. In r²SCAN, PBEsol and RPBE the boundary binds the guest. They span 0.48 eV, or 17% of the largest."}, "cohesion": {"method": "The cell is parted at the weakest cut that was found for the clean boundary (others may be as weak) by 13 Å of vacuum, with a dipole correction, and relaxed. The change in the work of separation is the guest's energy on the faces less that in its lowest form at the boundary (Rice and Wang's measure), so a positive one strengthens it and a negative one embrittles it. This is ideal brittle parting, with no plasticity, and it matters only as far as the guest gathers there. r²SCAN relaxed 3 of the potential's forms on the faces.", "lab_check": "Too few measurements could be compared to pass or fail our changes to cohesion in conducting compounds. r²SCAN had the right sign for 0 of 2 guests that mechanical tests find to strengthen NiAl's boundaries, or for 2 of 2 with the guest left where the cut finds it. No other compound was checked.", "doubts": ["Some of these results are doubtful; see the notes after them."], "with_the_guest_in_its_lowest_form_on_or_just_under_either_face": {"form": "1.7 Å beyond the outermost plane of a face that ends in Ni and Si, with one Ni site left empty on the other face", "r²SCAN": {"site_without_the_guest": {"neighbours": "4 Si at a mean 2.24 Å and 2 Ni at a mean 2.46 Å"}, "guest_to_neighbours_A": {"Ni": [2.26, 2.26]}, "largest_move_of_the_host_A": 0.44, "guest_Bader_charge_e": -0.52, "change_in_work_function_eV": 0.21, "segregation_energy_eV": -6.74}, "change_in_work_of_separation_eV_per_guest": {"r²SCAN": -3.84, "PBEsol": -3.9, "RPBE": -3.75}, "at_this_coverage": {"r²SCAN": {"J_m2": -0.61, "percent_of_the_clean_work": -17.4}}, "agreement": "The methods agree on the sign. In r²SCAN, PBEsol and RPBE it lowers the work of separation of the boundary. They span 0.15 eV, or 4% of the largest."}, "with_the_guest_left_where_that_cut_finds_it": "the same form", "notes_on_the_results": {"doubts": ["So its faces are metastable, and the value of a guest that disturbs them is unsure by up to about 1.3 eV."]}}, "structure": {"about": "The lowest form at the boundary, relaxed in r²SCAN, in Å, from the guest outwards. The boundary is normal to z.", "cell": [[6.689, 7.559, 0.0], [-6.689, 7.559, 0.0], [0.0, 0.0, 26.658]], "atoms": "Cl 0.00 0.00 0.00; Ni -0.08 -0.59 -2.13; Ni 1.58 -0.60 1.62; Ni -2.14 0.93 -0.45; Ni -1.72 -0.60 1.59; Si 1.64 1.65 1.87; Si -1.79 1.73 1.76; Si -0.06 -3.19 -0.42; Si 1.61 0.99 -2.65; Si -0.08 3.26 -0.47; Si -0.09 -0.97 3.16; Si 1.58 -2.14 -2.11; Si -1.76 1.00 -2.74; Si 3.30 -0.90 0.17; Si -1.74 -2.17 -2.09; Ni 2.07 -2.85 0.10; Si -3.44 -1.01 0.12; Ni -0.03 3.20 1.72; Ni -2.18 -2.93 0.12; Ni 3.22 -0.57 -2.06; Si 1.54 -2.80 2.35; Ni -3.37 -0.58 -2.09; Ni 1.62 3.16 -1.94; Si -1.75 -2.81 2.35; Ni -1.77 3.16 -1.92; Ni 1.59 0.57 3.94; Si 3.30 2.69 -0.50; Ni -1.75 0.60 3.89; Si -0.08 2.15 3.77; Ni -0.06 0.67 -4.30; Si -0.08 -1.62 -4.11; Si -3.46 2.76 -0.43; Si -0.07 2.85 -3.42; Si 3.29 -0.90 3.06; Ni -0.11 -4.36 1.62; Si -3.43 -0.90 3.06; Ni 4.73 0.80 -0.53; Ni 3.26 3.17 1.72; Ni -4.81 0.81 -0.53; Ni 1.78 4.60 0.16; Ni -1.93 4.64 0.17; Ni 1.40 -4.46 -1.86; Ni -0.10 -3.17 3.96; Ni -3.47 3.26 1.77; Ni -1.52 -4.47 -1.86; Ni 5.10 -0.68 1.56; Si 4.91 1.60 1.67; Ni 3.25 0.66 -4.30; Si 3.28 2.16 3.77; Si 3.27 -1.62 -4.07; Ni -0.09 -0.90 5.39; Ni -5.22 -0.68 1.55; Si -3.43 2.18 3.75; Ni -3.41 0.67 -4.33; Ni 1.59 -3.19 -4.24; Si 3.34 2.87 -3.39; Si 1.62 4.73 2.44; Si -3.41 -1.62 -4.09; Si -1.75 4.71 2.45; Si -5.08 1.63 1.68; Ni -1.74 -3.20 -4.25; Si -3.49 2.88 -3.41; Si -0.05 -5.67 -0.32; Si 4.92 0.90 -2.77; Si -5.06 0.92 -2.78; Si -0.07 -4.75 -3.56; Ni -0.07 4.41 4.00; Ni 1.60 -0.97 -5.66; Ni 3.22 -3.09 3.97; Ni -1.75 -0.97 -5.66; Si 1.63 5.46 -2.03; Ni -3.38 -3.11 3.96; Si -1.77 5.47 -2.03; Si -0.07 6.11 0.01; Si 1.60 1.30 -5.85; Ni 1.60 2.80 5.33; Si -1.74 1.30 -5.85; Ni -1.76 2.81 5.32; Si 1.57 -2.50 5.53; Ni 1.61 4.38 -4.21; Si -1.74 -2.49 5.53; Ni 4.94 0.58 3.88; Ni -1.75 4.38 -4.20; Ni 3.25 -0.91 5.36; Ni -0.07 2.88 -5.69; Ni -3.41 -0.91 5.35; Ni -5.08 0.60 3.88; Si 1.60 0.59 6.19; Si -1.76 0.61 6.16; Si -0.08 -5.42 3.69; Si -0.07 5.92 -4.03; Ni 3.28 2.87 -5.69; Ni -3.43 2.87 -5.70; Ni 1.58 -4.76 5.31; Ni -0.06 7.04 -2.01; Si -0.07 -1.25 -7.22; Si -0.06 6.61 3.18; Si -0.07 2.53 6.88; Ni -1.74 -4.76 5.31; Si 1.61 -3.18 -6.51; Ni -0.08 -4.69 -5.76; Si -1.75 -3.17 -6.51; Ni 4.95 -0.98 -5.63; Ni -5.10 -0.98 -5.64; Si 1.62 5.06 5.53; Si -1.76 5.07 5.52; Si -0.08 -1.94 7.49; Ni -0.09 0.32 7.73; Si 4.93 1.28 -5.86; Si -5.09 1.27 -5.88; Si 4.94 0.60 6.15; Si 1.60 4.37 -6.48; Si -1.74 4.37 -6.47; Si -5.09 0.60 6.15; Si -0.07 1.84 -7.80; Si 3.28 -1.25 -7.21; Si 3.27 2.52 6.89; Si -3.43 -1.25 -7.22; Si -3.43 2.53 6.88; Ni -1.74 0.26 -7.96; Ni 1.60 0.26 -7.99; Ni -0.07 -6.94 -4.32; Si 3.27 -1.94 7.48; Ni 3.28 0.32 7.72; Si -3.42 -1.94 7.48; Ni -3.42 0.32 7.72; Si -0.07 -5.04 6.88; Ni -0.07 6.65 5.40; Ni -1.75 -3.53 7.63; Ni 1.59 -3.52 7.67; Si 3.27 1.84 -7.81; Si -3.42 1.84 -7.82; Ni -0.08 -3.46 -8.06; Ni -1.75 4.04 7.63; Ni 1.60 4.04 7.67; Ni -0.08 4.10 -8.05; Ni 1.59 -1.32 9.03; Ni -1.75 -1.28 9.04; Ni 3.29 -3.46 -8.05; Si -0.07 5.61 7.49; Ni 4.94 0.25 -7.96; Ni -3.42 -3.46 -8.05; Si 1.60 0.97 9.29; Ni -5.09 0.25 -8.01; Ni -0.07 2.53 9.15; Si -1.75 0.97 9.34; Ni -0.07 -1.25 -9.48; Si -0.07 6.30 -7.21; Si -0.07 -5.73 -7.84; Ni 1.59 2.46 -9.36; Ni -1.75 2.50 -9.36; Ni 3.27 2.53 9.15; Ni -3.43 2.53 9.15; Ni 3.27 -1.25 -9.48; Si 1.60 -2.81 -9.62; Ni -3.43 -1.24 -9.48; Si -1.75 -2.81 -9.67; Si -1.75 0.29 -10.18; Ni 4.94 -1.29 9.03; Si 1.60 0.26 -10.30; Ni -0.07 -5.03 9.14; Ni -5.09 -1.32 9.03; Ni -0.08 -7.24 7.71; Si -1.75 -3.49 9.85; Si 4.94 0.97 9.34; Si -5.10 0.97 9.29; Si 1.59 -3.52 9.97; Si -0.07 -1.59 10.58; Ni 1.60 -5.10 -9.36; Ni -1.75 -5.06 -9.37; Si -1.75 4.07 9.85; Si 1.59 4.75 -9.62; Si 1.60 4.04 9.98; Si -1.74 4.75 -9.67; Si -0.07 2.19 -10.91; Si 3.26 -1.59 10.58; Si -3.42 -1.59 10.58; Si 4.94 0.29 -10.19; Ni 1.60 -0.08 11.26; Ni -0.07 6.32 -9.48; Si -0.08 1.49 11.34; Si -5.09 0.26 -10.31; Ni -1.75 -0.12 11.39; Si 3.26 2.19 -10.91; Si -3.42 2.19 -10.91; Ni -0.20 0.02 -11.79; Si -0.08 -2.29 -11.67; Si 3.27 1.49 11.34; Si -3.42 1.49 11.34; Ni -0.20 -3.76 11.46; Ni -0.20 3.80 11.46; Si -0.07 5.97 10.58; Si -0.07 -5.37 -10.91; Ni -3.29 0.02 -11.80; Ni 1.60 3.70 -11.59; Ni 3.40 0.02 -11.80; Ni 1.60 -3.86 -11.59; Si 3.27 -2.29 -11.67; Ni -5.09 -0.08 11.26; Si -3.42 -2.29 -11.67; Ni -1.75 3.66 -11.72; Ni 4.94 -0.12 11.39; Ni -1.75 -3.90 -11.72; Ni -3.29 -3.76 11.46; Ni -3.29 3.80 11.46; Si -0.08 5.26 -11.67; Si -0.08 -6.07 11.34; Ni 0.19 -1.51 12.82; Ni 3.00 -1.51 12.82; Si 1.60 0.35 -13.19; Ni 0.19 2.27 -13.15; Si -1.75 -2.76 12.95; Si 1.60 -3.43 12.86; Ni -3.68 -1.51 12.82; Si -1.75 1.02 -13.29; Ni 6.49 0.02 -11.79; Si 1.60 4.13 12.86; Ni 3.00 2.27 -13.15; Ni -3.68 2.27 -13.15; Si -1.75 4.79 12.95; Si -5.09 0.35 -13.19; Ni 0.19 -5.29 -13.15; Ni 0.19 6.05 12.82; Si 4.94 1.02 -13.29"}, "run_times": ["relaxations with the learned potential PET-MAD, which propose the guest's sites, 3 runs (96 to 224 atoms): 181 to 923 s each on 16 vCPUs (AMD EPYC).", "r²SCAN relaxation, 5 runs (96 atoms): 98 to 235 s each on 8 vCPUs (AMD EPYC).", "r²SCAN single point, with a search for lower electronic states, in the DFT code, 2 runs (96 atoms): 336 to 508 s each on 8 vCPUs (AMD EPYC).", "PBEsol stresses of the perfect crystal, for its lattice, in the DFT code (8 atoms): 54 s on 16 vCPUs (AMD EPYC).", "PBEsol single point, with a search for lower electronic states, in the DFT code, 2 runs (96 atoms): 228 to 244 s each on 8 vCPUs (AMD EPYC).", "RPBE stresses of the perfect crystal, for its lattice, in the DFT code (8 atoms): 49 s on 16 vCPUs (AMD EPYC).", "RPBE single point, with a search for lower electronic states, in the DFT code, 2 runs (96 atoms): 263 to 277 s each on 8 vCPUs (AMD EPYC).", "r²SCAN relaxation, 11 runs (224 atoms): 12 to 43 s each on one H200.", "r²SCAN relaxation, 10 runs (224 atoms): 224 to 1,038 s each on 16 vCPUs (AMD EPYC, Intel Xeon).", "r²SCAN single point, with a search for lower electronic states, in the DFT code, 9 runs (224 atoms): 49 to 81 s each on one H200.", "PBEsol single point, with a search for lower electronic states, in the DFT code, 4 runs (224 atoms): 27 to 46 s each on one H200.", "RPBE single point, with a search for lower electronic states, in the DFT code, 4 runs (224 atoms): 28 to 47 s each on one H200.", "r²SCAN relaxation (224 atoms): 20 s on one H100."]}